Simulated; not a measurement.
{"film": "fluorosilicate glass (SiOF) with 7% F", "guest": "Y", "method": "Plane-wave PAW DFT in our DFT code, at Γ, in fixed periodic cells with one added atom of the guest. Many starts were proposed by a learned potential, and r²SCAN found every structure here, with a cutoff of 330 eV, coarse grids and a held total spin. Energies are single points at those structures, with a free spin and the program's search for lower electronic states, in r²SCAN, r²SCAN+rVV10 and PBEsol at 570 eV, and in HSE06 and DD-PBE0 at 510 eV. (The cutoffs are smooth, and the program's warnings quote their upper ends, 10% higher.) Another method may prefer another site, spin or path than r²SCAN's. DD-PBE0 is PBE0 with 1/ε∞ of exact exchange, here 0.48. A full shell with a wide gap was tested for a magnetic state only in r²SCAN. There is no spin–orbit coupling, and no thermal or zero-point term. A cell's highest filled and lowest empty Kohn–Sham levels are given where they lie at the guest, shifted for its images, which can put them outside the gap.", "cells": "The film is modelled by 5 periodic cells, with no surface, which were chosen from 12 for a low energy and a wide gap. Each was built from chosen groups, with no dangling bond, by Wooten, Winer and Weaire's bond switching on our own rough springs, at a chosen 2.1 g/cm³, so its chemistry is assumed, and a deposited film has more defects. The learned potential PET-MAD-S 1.6 then relaxed each, with or without a brief anneal, and kept whichever of 50 or more local disturbances lowered it, and r²SCAN+rVV10 relaxed it to zero stress. This record uses 3 of them.", "check_against_measurements": "We found no measured energy of solution or charge level to check these against. Ten ions' bonds in silica, two silicate glasses and As₂Se₃ were a mean of 3.7% from those in X-ray absorption, and mostly too long, which missed our mark of 3%. The measured ions have compensating charges nearby, which these lack, and six are in a glass of another composition.", "known_errors": "Cells scatter by a median 0.14 eV, and in 10 trials another seed's first search moved the stablest energy by a mean of 0.15 eV (each about 6% of a typical one), and at worst by 0.65 eV. In cells four times as large, 9 energies at charge +1 moved by a mean of 0.02 eV (about 1%), 16 at +2 by 0.10 eV (2%), and 10 at higher charges by 0.25 eV (5%), and at worst by 0.53 eV. About a tenth of charged sites have a potential that is centred away from the guest, and can be further off. VASP's r²SCAN, at the same structures, differed from 21 energies of solution by a mean of 0.04 eV (1.5%). A search twice as hard found a site over 0.1 eV lower for 16 of 81 charges, and ended that much higher for 3. Real films have rarer and deeper sites, and other defects, than a few small cells do, and their density may differ.", "film_alone": {"atoms_in_a_cell": {"Si": 36, "F": 8, "O": 68}, "density_g_per_cm3": 2.2, "r²SCAN_permittivity_at_Γ_as_a_median_of_three_cells": {"static": 3.58, "optical": 2.07}, "gap_at_Γ_eV": {"r²SCAN": 6.57, "r²SCAN+rVV10": 6.45, "PBEsol": 5.86, "HSE06": 7.68, "DD-PBE0": 10.86}}, "definitions": "An energy of solution is that of moving one atom from its own crystal (hcp Y, relaxed in each semilocal method on a dense mesh), or from the vacuum, to the lowest site found in a cell. Any electrons go to or from the middle of that method's gap. A real contact sets another Fermi level, and each eV higher adds the charge × 1 eV, so a negative energy needn't mean that the metal dissolves. A charge is the whole cell's, and needn't be the guest's oxidation state. Its images are corrected by Kumagai and Oba's scheme. Charges from 0 to +3 were tried. A learned potential relaxed over 100 starts in a cell, in its voids and its bonds, and at each charge r²SCAN relaxed the lowest few and some others. In cell 1 r²SCAN also started from low sites found there for Sc and La. The guest replaces no atom, so a slow reaction with the film could end lower. A charge has values only if r²SCAN leaves no loose electron, hole or spin in the film in at least half of the cells, though the film's own bonds may take up or give a pair of electrons. A level under 0 or over the gap lies in a band. Two of the film's atoms count as bonded up to 0.33 Å over their covalent radii's sum, unless both are Si, Ge, B or P and they share two or more N, O or C neighbours. A bond is listed as broken or made only if their distance also changes by over 0.5 Å, and a metal's contacts with metals, Si or Ge aren't listed.", "stablest_charge_at_mid-gap": {"r²SCAN": "+1", "r²SCAN+rVV10": "+1", "PBEsol": "+1", "HSE06": "+1", "DD-PBE0": "+1"}, "its_mean_energy_of_solution_eV": {"from_its_crystal": {"r²SCAN": -1.55, "r²SCAN+rVV10": -1.72, "PBEsol": -1.39}, "from_the_free_atom": {"r²SCAN": -5.66, "r²SCAN+rVV10": -6.06, "PBEsol": -6.0, "HSE06": -5.67, "DD-PBE0": -5.92}}, "references'_moments_μB": {"the_free_atom": 1.0, "an_atom_of_its_crystal": {"r²SCAN": 0.7, "r²SCAN+rVV10": 0.6, "PBEsol": 0.0}}, "mean_charge_levels_over_the_valence_edge_eV": {"r²SCAN": {"+3/+1": 2.03, "+1/0": 5.24}, "r²SCAN+rVV10": {"+3/+1": 2.03, "+1/0": 5.2}, "PBEsol": {"+3/+1": 1.69, "+1/0": 4.88}, "HSE06": {"+3/+1": 2.86, "+1/0": 6.23}, "DD-PBE0": {"+3/+1": 4.92, "+1/0": 8.35}}, "methods_agree_on": {"the_stablest_charge": true, "the_sign_from_its_crystal": true, "the_sign_from_the_free_atom": true}, "by_charge": {"0": {"mean_from_its_crystal_eV": {"r²SCAN": 0.4, "r²SCAN+rVV10": 0.26, "PBEsol": 0.56}, "mean_from_the_free_atom_eV": {"r²SCAN": -3.71, "r²SCAN+rVV10": -4.08, "PBEsol": -4.06, "HSE06": -3.28, "DD-PBE0": -3.0}, "r²SCAN_lowest_sites": {"cell 1": {"from_its_crystal_eV": 0.29, "film's_bonds_changed": {"broken": {"Si–F": 1, "Si–O": 1}, "made": {"Si–Si": 1}}, "neighbours_Å": "F 2.03, O 2.13, O 2.60, O 2.69, F 2.91", "cell's_moment_μB": 1.0, "guest's_Hirshfeld_moment_μB": 0.66, "highest_filled_level": {"over_the_film's_valence_edge_eV": 5.51, "share_on_the_guest": 0.55}, "atoms_within_3.6_Å_of_the_guest_xyz": "F 0.91 0.49 1.75; O 0.48 0.35 -2.04; O -0.60 -2.52 0.13; O -2.09 -1.08 -1.29; F -0.19 2.90 -0.12; Si -1.69 -2.65 -1.10; O 2.94 1.63 -0.38; Si 1.01 -0.32 -3.38"}, "cell 2": {"from_its_crystal_eV": 0.42, "film's_bonds_changed": {"broken": {"Si–F": 1, "Si–O": 1}}, "neighbours_Å": "F 1.99, O 2.07, O 2.38, O 2.56, O 2.67, O 2.68", "guest's_Bader_charge_e": 2.21, "cell's_moment_μB": 1.0, "guest's_Hirshfeld_moment_μB": 0.2, "highest_filled_level": {"over_the_film's_valence_edge_eV": 4.41, "share_on_the_guest": 0.14}, "lowest_empty_level": {"over_the_film's_valence_edge_eV": 6.16, "share_on_the_guest": 0.17}, "atoms_within_3.6_Å_of_the_guest_xyz": "F -1.52 1.25 -0.34; O 1.35 0.17 -1.55; O 1.37 1.51 1.24; O -1.52 -1.80 -1.00; O 0.35 -2.61 0.41; O 2.07 -1.00 1.39; Si 1.48 0.25 2.52; Si -1.04 -3.16 -0.21; Si 1.75 -2.58 1.30; F -2.22 0.18 2.58; Si 2.84 0.43 -1.99"}, "cell 3": {"from_its_crystal_eV": 0.5, "film's_bonds_changed": {"broken": {"Si–O": 2, "Si–F": 1}, "made": {"Si–Si": 1, "Si–O": 1}}, "neighbours_Å": "F 2.03, O 2.07, O 2.49, O 2.50, O 2.58, O 2.81, O 2.96", "guest's_Bader_charge_e": 2.2, "cell's_moment_μB": 1.0, "guest's_Hirshfeld_moment_μB": 0.17, "atoms_within_3.6_Å_of_the_guest_xyz": "F -1.80 0.93 0.15; O 0.43 -0.51 -1.95; O 0.04 -2.28 1.00; O 2.37 0.80 -0.06; O 0.61 2.36 0.85; O -0.46 0.95 2.61; Si 1.72 -2.32 0.62; O -2.28 -1.67 -0.91; Si 2.14 2.39 0.27; Si 3.28 -0.64 -0.09; Si -0.33 2.52 2.19; Si 0.20 -1.27 -3.33"}}}, "+1": {"mean_from_its_crystal_eV": {"r²SCAN": -1.55, "r²SCAN+rVV10": -1.72, "PBEsol": -1.39}, "mean_from_the_free_atom_eV": {"r²SCAN": -5.66, "r²SCAN+rVV10": -6.06, "PBEsol": -6.0, "HSE06": -5.67, "DD-PBE0": -5.92}, "r²SCAN_lowest_sites": {"cell 1": {"from_its_crystal_eV": -1.78, "charge_correction_in_that_eV": 0.52, "film's_bonds_changed": {"broken": {"Si–F": 1, "Si–O": 1}, "made": {"Si–Si": 1}}, "neighbours_Å": "F 1.97, O 2.03, F 2.33, O 2.46, O 3.10", "guest's_Bader_charge_e": 2.33, "cell's_moment_μB": 0, "atoms_within_3.6_Å_of_the_guest_xyz": "F 1.17 -0.36 1.54; O 1.03 -0.29 -1.73; F 0.13 2.32 0.17; O -1.60 -1.58 -1.00; O -0.07 -3.07 0.40; F -1.20 1.66 -2.35; O -3.12 0.39 -0.52; O -1.84 -0.08 2.89; Si -2.95 -0.81 -1.58; Si -1.13 -3.17 -0.83"}, "cell 2": {"from_its_crystal_eV": -1.69, "charge_correction_in_that_eV": 0.5, "film's_bonds_changed": {"broken": {"Si–F": 1}}, "neighbours_Å": "F 1.98, O 2.27, F 2.38, O 2.45, O 2.46, O 2.47, O 2.50", "guest's_Bader_charge_e": 2.35, "cell's_moment_μB": 0, "highest_filled_level": {"over_the_film's_valence_edge_eV": 1.36, "share_on_the_guest": 0.01}, "lowest_empty_level": {"over_the_film's_valence_edge_eV": 5.51, "share_on_the_guest": 0.53}, "atoms_within_3.6_Å_of_the_guest_xyz": "F 1.20 0.75 -1.38; O -2.18 0.30 -0.55; F 1.24 -0.88 1.83; O -1.45 0.62 1.88; O -0.19 -2.23 -1.02; O -0.32 2.39 0.56; O -1.58 -1.67 0.98; Si -2.74 -0.37 1.17; Si -1.43 -2.87 -0.09; Si -1.38 2.24 1.84; F 3.15 -1.48 -0.05"}, "cell 3": {"from_its_crystal_eV": -1.17, "charge_correction_in_that_eV": 0.51, "film's_bonds_changed": {"broken": {"Si–O": 2}, "made": {"Si–Si": 1}}, "neighbours_Å": "O 2.02, O 2.03, O 2.42, O 2.47, O 2.54", "cell's_moment_μB": 0, "atoms_within_3.6_Å_of_the_guest_xyz": "O 1.99 -0.16 -0.34; O -0.56 -0.28 -1.93; O -1.06 2.17 0.10; O -0.86 -2.07 1.04; O -0.21 -0.20 2.52; Si -1.14 -1.55 2.58; O 1.35 2.94 0.56; O -2.93 0.83 1.35; O 1.88 1.30 2.50; Si 0.02 3.45 -0.18; Si -2.33 2.32 1.16; Si -0.18 -0.54 -3.46; Si 3.32 0.27 -1.10; Si -0.10 -3.47 0.54"}}}, "+2": {"mean_from_its_crystal_eV": {"r²SCAN": 0.11, "r²SCAN+rVV10": -0.15, "PBEsol": 0.52}, "mean_from_the_free_atom_eV": {"r²SCAN": -4.0, "r²SCAN+rVV10": -4.48, "PBEsol": -4.09, "HSE06": -4.19, "DD-PBE0": -5.07}, "r²SCAN_lowest_sites": {"cell 1": {"from_its_crystal_eV": 0.07, "charge_correction_in_that_eV": 1.78, "film's_bonds_changed": "none", "neighbours_Å": "F 2.29, O 2.35, O 2.48, O 2.50, O 2.57, O 2.80", "guest's_Bader_charge_e": 1.77, "cell's_moment_μB": 1.0, "guest's_Hirshfeld_moment_μB": 0.78, "highest_filled_level": {"over_the_film's_valence_edge_eV": 2.47, "share_on_the_guest": 0.69}, "lowest_empty_level": {"over_the_film's_valence_edge_eV": 4.1, "share_on_the_guest": 0.72}, "atoms_within_3.6_Å_of_the_guest_xyz": "F 1.17 1.59 -1.16; O 0.35 -2.02 1.13; O -2.26 -0.87 -0.54; O 2.28 -1.03 -0.09; O -2.11 1.08 1.01; O -1.88 1.47 -1.46; Si -2.82 0.69 -0.41; Si 2.00 -2.23 1.02; F 0.57 0.12 3.42"}, "cell 2": {"from_its_crystal_eV": 0.05, "charge_correction_in_that_eV": 1.79, "film's_bonds_changed": "none", "neighbours_Å": "O 2.34, O 2.47, F 2.52, O 2.53, O 2.56, O 2.77", "guest's_Bader_charge_e": 1.77, "cell's_moment_μB": 1.0, "guest's_Hirshfeld_moment_μB": 0.76, "highest_filled_level": {"over_the_film's_valence_edge_eV": 2.56, "share_on_the_guest": 0.69}, "lowest_empty_level": {"over_the_film's_valence_edge_eV": 3.82, "share_on_the_guest": 0.75}, "atoms_within_3.6_Å_of_the_guest_xyz": "O -2.33 -0.20 0.14; O 1.86 -0.02 1.63; F 1.56 -1.84 -0.72; O -1.48 1.14 -1.70; O -1.04 -1.89 1.39; O 2.58 0.78 -0.65; Si -2.62 -1.52 1.09; Si -2.95 0.66 -1.11; F 0.02 -0.12 3.33; Si 3.23 0.32 0.78; O 1.94 -0.38 -2.79; Si 1.69 -1.91 -2.35"}, "cell 3": {"from_its_crystal_eV": 0.21, "charge_correction_in_that_eV": 1.78, "film's_bonds_changed": "none", "neighbours_Å": "F 2.39, O 2.40, O 2.45, O 2.45, O 2.50, O 2.52, O 3.05", "guest's_Bader_charge_e": 1.75, "cell's_moment_μB": 1.0, "guest's_Hirshfeld_moment_μB": 0.73, "highest_filled_level": {"over_the_film's_valence_edge_eV": 2.73, "share_on_the_guest": 0.65}, "lowest_empty_level": {"over_the_film's_valence_edge_eV": 4.08, "share_on_the_guest": 0.54}, "atoms_within_3.6_Å_of_the_guest_xyz": "F 0.39 -0.30 -2.34; O -0.83 0.94 2.04; O 0.40 2.36 0.51; O 2.26 0.91 -0.27; O -0.10 -2.38 0.75; O 1.93 -1.53 -0.54; O -2.46 -1.48 -1.03; Si 1.47 -2.76 0.46; Si 1.96 2.51 -0.03; Si -0.60 2.57 1.80; Si 3.17 -0.44 -0.38; O -1.21 -1.49 2.89; Si -1.75 0.02 3.09; Si -1.25 -2.76 1.89"}}}, "+3": {"mean_from_its_crystal_eV": {"r²SCAN": 0.96, "r²SCAN+rVV10": 0.65, "PBEsol": 1.09}, "mean_from_the_free_atom_eV": {"r²SCAN": -3.15, "r²SCAN+rVV10": -3.68, "PBEsol": -3.53, "HSE06": -3.71, "DD-PBE0": -4.89}, "r²SCAN_lowest_sites": {"cell 1": {"from_its_crystal_eV": 1.22, "charge_correction_in_that_eV": 3.97, "film's_bonds_changed": "none", "neighbours_Å": "O 2.24, O 2.25, F 2.32, O 2.39, O 2.47, F 3.01, O 3.06", "guest's_Bader_charge_e": 2.43, "cell's_moment_μB": 0, "lowest_empty_level": {"over_the_film's_valence_edge_eV": 1.71, "share_on_the_guest": 0.76}, "atoms_within_3.6_Å_of_the_guest_xyz": "O 0.74 -2.11 0.04; O -1.74 1.41 -0.14; F 0.85 0.40 2.12; O -1.22 -1.53 1.37; O -1.75 -0.55 -1.66; F 1.29 1.59 -2.21; O 2.64 -0.98 -1.19; Si -2.47 0.98 -1.60; Si -0.43 -2.95 0.94; Si 2.43 -2.21 -0.15"}, "cell 2": {"from_its_crystal_eV": 0.84, "charge_correction_in_that_eV": 3.98, "film's_bonds_changed": "none", "neighbours_Å": "F 2.28, O 2.29, F 2.31, O 2.34, O 2.41, O 2.45, O 2.51, O 2.61", "guest's_Bader_charge_e": 2.37, "cell's_moment_μB": 0, "lowest_empty_level": {"over_the_film's_valence_edge_eV": 2.5, "share_on_the_guest": 0.66}, "atoms_within_3.6_Å_of_the_guest_xyz": "F -0.88 1.83 1.04; O -0.45 -1.29 1.84; F -0.90 -0.37 -2.10; O 0.50 -2.28 -0.19; O 1.67 1.58 -0.72; O 2.29 -0.22 0.85; O -2.48 -0.12 -0.34; O 1.94 -0.77 -1.57; Si 2.74 0.32 -0.66; Si -0.04 -2.84 1.27; Si -2.42 0.26 -1.96; Si 1.51 -2.38 -1.54; Si -1.91 1.82 2.34; O -1.10 0.82 3.29; O -2.17 1.80 -2.23"}, "cell 3": {"from_its_crystal_eV": 0.84, "charge_correction_in_that_eV": 3.97, "film's_bonds_changed": "none", "neighbours_Å": "O 2.31, O 2.34, O 2.36, O 2.37, O 2.40, O 2.43, O 2.45, O 2.78", "guest's_Bader_charge_e": 2.33, "cell's_moment_μB": 0, "lowest_empty_level": {"over_the_film's_valence_edge_eV": 2.31, "share_on_the_guest": 0.63}, "atoms_within_3.6_Å_of_the_guest_xyz": "O 2.24 0.57 0.04; O -0.72 0.41 2.18; O -0.75 -2.10 0.78; O -2.01 1.22 0.31; O 1.57 -1.80 0.19; O 0.53 0.67 -2.27; O -1.36 -0.80 -1.88; O 0.84 2.64 0.27; Si 2.83 -0.93 -0.43; Si -2.35 0.55 1.80; Si -1.03 0.53 -2.82; Si 0.64 -3.02 0.88; Si 2.40 2.17 0.48; O -1.91 1.73 -2.21; O -2.93 -0.90 1.51; O 2.62 -0.93 -2.02; Si -2.34 2.41 -0.81; Si -2.43 -2.32 0.89; Si 1.96 0.19 -2.99"}}}}, "doubts": ["Some of these results are doubtful; see the notes after them."], "notes_on_the_results": {"doubts": ["At charge 0 in cell 3, in r²SCAN, r²SCAN+rVV10, PBEsol, HSE06 and DD-PBE0, an electron lies in the film, away from the guest."]}, "run_times": ["the guest's starting places, by geometry alone, 3 runs: 21 to 23 s each on 4 vCPUs (Intel Xeon).", "relaxations with a learned potential, and not DFT, 24 runs (113 atoms): 6 to 38 s each on one shared H100.", "relaxations at each charge, in r²SCAN at the searches' cutoff, in our DFT code, 3 runs (113 atoms): 1,731 to 2,130 s each on 16 vCPUs (AMD EPYC 9755, Intel Xeon).", "relaxations at each charge, in r²SCAN at the searches' cutoff, in our DFT code, 7 runs (113 atoms): 172 to 1,028 s each on 4 vCPUs (AMD EPYC, AMD EPYC 9755).", "relaxations of the film with the guest taken out, in r²SCAN at the searches' cutoff, in our DFT code, 5 runs (112 atoms): 426 to 888 s each on 4 vCPUs (AMD EPYC 9755).", "single points in r²SCAN, with the search for lower states, in our DFT code, 5 runs (112 atoms): 51 to 146 s each on 8 vCPUs (AMD EPYC 9755, Intel Xeon 6975P-C).", "single points in r²SCAN, then r²SCAN+rVV10, then PBEsol, with the search for lower states, in our DFT code, 15 runs (112 to 113 atoms): 63 to 464 s each on 8 vCPUs (AMD EPYC, AMD EPYC 9755, Intel Xeon).", "single points in HSE06, then DD-PBE0, with the search for lower states, in our DFT code, 3 runs (112 atoms): 13 to 17 s each on one H200.", "single points in HSE06, then DD-PBE0, with the search for lower states, in our DFT code, 12 runs (113 atoms): 15 to 39 s each on one H100.", "the free atom in r²SCAN, in our DFT code (1 atoms): 145 s on 8 vCPUs (AMD EPYC).", "the free atom in r²SCAN+rVV10, in our DFT code (1 atoms): 207 s on 8 vCPUs (AMD EPYC).", "the free atom in PBEsol, in our DFT code (1 atoms): 84 s on 8 vCPUs (AMD EPYC).", "the free atom in HSE06, in our DFT code (1 atoms): 171 s on 8 vCPUs (AMD EPYC).", "the free atom in DD-PBE0, in our DFT code (1 atoms): 486 s on 8 vCPUs (AMD EPYC).", "the guest's own crystal, relaxed in r²SCAN, in our DFT code (2 atoms): 64 s on 8 vCPUs (AMD EPYC).", "the guest's own crystal, relaxed in r²SCAN+rVV10, in our DFT code (2 atoms): 63 s on 8 vCPUs (AMD EPYC).", "the guest's own crystal, relaxed in PBEsol, in our DFT code (2 atoms): 26 s on 8 vCPUs (AMD EPYC)."]}